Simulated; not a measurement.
{"formula": "Ca5Mg2", "space_group": "R-3m", "property": "electric field gradients and quadrupole couplings", "method": {"name": "r²SCAN", "program": "dft", "known_error": "In our tests on 74 crystals, 83 quadrupole couplings of various elements lay typically 10% from the measured ones, and within 25% four times in five, though small ones can be far off."}, "notes": ["The gradients are for atoms at rest. Vzz is the tensor's principal value of largest size. A coupling is the size of eQVzz/h, for the isotope's tabulated quadrupole moment Q (Stone, IAEA, INDC(NDS)-0833, 2021). A site's number counts its element's sites in the structure's order."], "caution": "Some of these results are doubtful; see the notes after them.", "structure": {"cell": {"a": 5.87, "c": 25.391}, "sites": [["Ca", "3a", 0, 0, 0], ["Ca", "6c", 0, 0, 0.1456], ["Ca", "6c", 0, 0, 0.4164], ["Mg", "6c", 0, 0, 0.2793]], "relaxed_in": "r²SCAN", "starting_structure": "a calculated one from the Alexandria database"}, "values": {"sites": {"Ca1": {"Vzz_1e21_V_per_m2": 0.68, "asymmetry": 0.0, "isotope": "43Ca", "quadrupole_coupling_size_MHz": 0.666, "highest_NQR_line_MHz": 0.143}, "Ca2": {"Vzz_1e21_V_per_m2": -1.15, "asymmetry": 0.0, "isotope": "43Ca", "quadrupole_coupling_size_MHz": 1.13, "highest_NQR_line_MHz": 0.242}, "Ca3": {"Vzz_1e21_V_per_m2": -0.09, "asymmetry": 0.0, "isotope": "43Ca", "quadrupole_coupling_size_MHz": 0.092, "highest_NQR_line_MHz": 0.02}, "Mg": {"Vzz_1e21_V_per_m2": 0.35, "asymmetry": 0.0, "Vzz_axis": "along c (towards a neighbouring Ca)", "isotope": "25Mg", "quadrupole_coupling_size_MHz": 1.66, "highest_NQR_line_MHz": 0.499}}}, "ground_state": {"method": "r²SCAN", "program": "dft", "energy_above_hull_meV_per_atom": 40, "magnetic_order": "none"}, "notes_on_the_results": {"notes": ["At Ca1, Ca2 and Ca3, a coarser mesh of k-points may change the gradient by up to a quarter, or by 0.04 × 10²¹ V/m² where it is small."]}, "run_times": {"this_property": ["r²SCAN single point with electric field gradients (7 atoms, 1,568 k-points): 9 s on 16 vCPUs (AMD EPYC).", "r²SCAN single point with electric field gradients (7 atoms, 864 k-points): 17 s on 4 vCPUs (AMD EPYC).", "Together these used 3.5 vCPU-minutes."]}}